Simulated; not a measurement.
{"formula": "Tl4OSe", "space_group": "P2_1/m", "property": "electric field gradients and quadrupole couplings", "method": {"name": "r²SCAN+rVV10", "program": "dft", "known_error": "In our tests on 74 crystals, 83 quadrupole couplings of various elements lay typically 10% from the measured ones, and within 25% four times in five, though small ones can be far off."}, "notes": ["The gradients are for atoms at rest. Vzz is the tensor's principal value of largest size. A coupling is the size of eQVzz/h, for the isotope's tabulated quadrupole moment Q (Stone, IAEA, INDC(NDS)-0833, 2021). A site's number counts its element's sites in the structure's order.", "Spin–orbit coupling is left out, which can move the gradients at and beside Tl. In our tests it moved some heavy elements' by next to nothing, and Bi's in Bi₂Se₃ by over half.", "We haven't compared a gradient at Tl1, Tl2 and Tl3 with measurement, so the known error doesn't cover it."], "caution": "Some of these results are doubtful; see the notes after them.", "values": {"sites": {"Tl1": {"Vzz_1e21_V_per_m2": 42.0, "asymmetry": 0.93}, "Tl2": {"Vzz_1e21_V_per_m2": -38.8, "asymmetry": 0.44}, "Tl3": {"Vzz_1e21_V_per_m2": -24.3, "asymmetry": 0.18}, "O": {"Vzz_1e21_V_per_m2": -0.82, "asymmetry": 0.47, "Vzz_axis": "along b", "isotope": "17O", "quadrupole_coupling_size_MHz": 0.505, "highest_NQR_line_MHz": 0.146}, "Se": {"Vzz_1e21_V_per_m2": 2.75, "asymmetry": 0.9}}}, "structure": {"cell": {"a": 7.154, "b": 6.87, "c": 7.027, "beta": 95.52}, "sites": [["Tl", "2e", 0.0746, 0.25, 0.3985], ["Tl", "2e", 0.8579, 0.25, 0.8835], ["Tl", "4f", 0.4058, 0.4986, 0.725], ["O", "2e", 0.8016, 0.25, 0.2016], ["Se", "2e", 0.2762, 0.25, 0.053]], "relaxed_in": "r²SCAN+rVV10", "starting_structure": "a calculated one from the Alexandria database"}, "ground_state": {"method": "r²SCAN+rVV10", "program": "dft", "energy_above_hull_meV_per_atom": 48, "magnetic_order": "none"}, "notes_on_the_results": {"notes": ["By Löwdin's projections, O's p orbital along the axis of Vzz holds 1.66 electrons, and the two across it 1.63 each on average. These counts move charge from anions to cations, so they compare only between sites with like neighbours, and to about 0.03 electron. In our tests an imbalance of under 0.2 electron followed the gradient poorly.", "Where the asymmetry is near 1, Vzz's sign and axis say little.", "The remaining notes are on the crystal's structure and ground state.", "In r²SCAN+rVV10, a gap as narrow as this crystal's is often half the real one, or less."]}, "run_times": {"this_property": ["r²SCAN+rVV10 single point with electric field gradients (12 atoms, 120 k-points): 15 s on 16 vCPUs (Intel Xeon).", "r²SCAN+rVV10 single point (12 atoms, 120 k-points): 19 s on 16 vCPUs (Intel Xeon).", "Together these used 9.1 vCPU-minutes."]}}